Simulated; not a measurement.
{"formula": "Ba2MgAl2As4", "space_group": "C2/m", "property": "band gap under pressure", "method": {"name": "r²SCAN+rVV10, from cells of slightly less and more volume with the shape and atoms relaxed, at 0 K", "program": "dft", "known_error": "In our tests of r²SCAN on nine mostly stiff crystals without moments, the gap's dE/d ln V was on average 1.0 eV from the measured one and its dE/dP 7 meV per GPa, though a soft crystal's error per GPa can be many times that."}, "caution": "The crystal's structure or ground state is in some doubt; see the notes after the results.", "structure": {"cell": {"a": 15.778, "b": 4.043, "c": 7.562, "beta": 108.73}, "sites": [["Ba", "4i", 0.1215, 0, 0.5399], ["Mg", "2a", 0, 0, 0], ["Al", "4i", 0.3308, 0, 0.0161], ["As", "4i", 0.2133, 0, 0.1894], ["As", "4i", 0.4796, 0, 0.2329]], "relaxed_in": "r²SCAN+rVV10", "starting_structure": "a calculated one from the Alexandria database"}, "values": {"gap_slope_with_pressure_meV_per_GPa": -32.7, "gap_slope_with_log_volume_eV": 1.62, "least_direct_gap_slope_with_log_volume_eV": 1.57, "hydrostatic_bulk_modulus_GPa": 49.5}, "ground_state": {"method": "r²SCAN+rVV10", "program": "dft", "energy_above_hull_meV_per_atom": 47, "band_gap_eV": 0.59, "magnetic_order": "none"}, "notes_on_the_results": {"notes": ["With 2% less and more volume (steps of 0.02 in ln V), and the shape and atoms relaxed, the pressure changes by +1.03 and −0.95 GPa, which is a bulk modulus of 49.5 GPa. Each 1% of volume changes a by 0.50%, b by 0.26% and c by 0.28%, and the angles too.", "The r²SCAN+rVV10 gap changes by −32 meV when squeezed and by +33 meV when stretched, so dE/d ln V is 1.62 eV and dE/dP is −32.7 meV per GPa.", "The least direct gap changes by −32 meV when squeezed and by +31 meV when stretched, so its dE/d ln V is 1.57 eV and its dE/dP is −31.8 meV per GPa.", "The remaining notes are on the crystal's structure and ground state.", "At its size, the gap in r²SCAN+rVV10 is typically 20 to 40% too narrow, by our tests, and can be under half the real one."]}, "run_times": {"this_property": ["r²SCAN+rVV10 relaxation in a fixed cell, 7 runs (9 atoms, 160 k-points): from 9 s (1 step) to 18 s (5 steps) on 16 vCPUs (AMD EPYC), summing to 97 s.", "r²SCAN+rVV10 single point with band energies, 3 runs (9 atoms, 96 k-points): from 7 s (bands at 45 k-points) to 9 s (bands at 44 k-points) on 16 vCPUs (AMD EPYC), summing to 25 s.", "Together these used 33 vCPU-minutes."]}}